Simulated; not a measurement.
{"formula": "AlAs", "space_group": "P6_3/mmc", "property": "surface energy and work function", "of": {"face": "(1 0 -1 0)", "termination": "half a plane of Al, with As at 1.09 Å beneath it as cut"}, "method": {"name": "r²SCAN on a slab", "program": "dft", "known_error": "In our r²SCAN tests, work functions were 0.2 eV too low on average and up to 0.7 (37 faces of 16 crystals), and five elements' mean surface energies within 21% of measurement; compounds' are untested."}, "notes": ["The surface stress is rough: in our test on one face of a metal, it went from 0.8 to 1.9 N/m with the mesh and the thickness.", "The cut leaves half of one plane on each side, and a face that ends in a whole plane can have very different values.", "The cut breaks 27.0 Al–As (2.63 Å) and 9.0 Al–Al (2.95 Å) bonds per nm², for the two new faces together.", "The slab is bare and stoichiometric. A learned potential (PET-OMat) chose its cut and starting positions, from which r²SCAN relaxed it, with its middle held. A reconstruction may have been missed, and no other thickness was tried.", "The remaining notes are on the crystal's structure and ground state.", "A real form can lie above another if it is made at high pressure or temperature. DFT can also misrank two forms, as r²SCAN puts rutile above anatase, and hcp Co above bcc."], "caution": "Some of these results are doubtful; see the notes after them.", "values": {"surface_energy_J_per_m2": 0.82, "work_function_eV": 4.57, "tensile_surface_stress_averaged_over_directions_N_per_m": -1.7, "outer_atoms_move_out_from_slab_middle_A": {"Al": -0.92}}, "structure": {"cell": {"a": 3.761, "c": 5.902}, "sites": [["Al", "2a", 0, 0, 0], ["As", "2c", "1/3", "2/3", 0.25]], "relaxed_in": "r²SCAN", "starting_structure": "a calculated one from the Materials Project", "slab": {"atoms": 20, "thickness_A": 16.3, "surface_cell": {"a": 3.76, "b": 5.9, "gamma": 90.0}}}, "ground_state": {"method": "r²SCAN", "program": "dft", "energy_above_hull_meV_per_atom": 318, "magnetic_order": "none"}, "notes_on_the_results": {"notes": ["Relaxing moves Al atoms by up to 1.2 Å, so the values are of a face that has rearranged, and may no longer end as it was cut.", "Another cut of this face gives 0.8 J/m².", "The remaining notes are on the crystal's structure and ground state.", "The crystal lies 318 meV per atom above another structure of this formula, a measured one (COD 1540257) in space group F-43m."]}, "run_times": {"this_property": ["The learned potential PET-OMat, first guess at the structure, which DFT may not use (4 atoms): 11 s on 4 vCPUs (AMD EPYC).", "The learned potential PET-OMat, screening and relaxations of candidate slabs, 3 runs (at most 112 atoms): from 48 s (1 face) to 5.3 min (13 faces) on 16 vCPUs (AMD EPYC), summing to 7.0 min.", "r²SCAN relaxation in a fixed cell (48 atoms, 30 k-points, cell with vacuum, 6 steps): 1.8 min on 16 vCPUs (Intel Xeon).", "r²SCAN relaxation in a fixed cell (40 atoms, 35 k-points, cell with vacuum, 7 steps): 5 s on one H100 GPU.", "r²SCAN single point (48 atoms, 64 k-points, cell with vacuum): 5 s on one H100 GPU.", "r²SCAN single point, 2 runs (8 atoms): 48 s (1,600 k-points) and 54 s (1,472 k-points) on 4 vCPUs (Intel Xeon Platinum 8488C).", "r²SCAN single point (40 atoms, 80 k-points, cell with vacuum): 2.0 min on 16 vCPUs (Intel Xeon).", "r²SCAN relaxation in a fixed cell, 2 runs (cell with vacuum, 7 steps): 37 s (20 atoms, 70 k-points) and 50 s (24 atoms, 60 k-points) on 16 vCPUs (AMD EPYC).", "r²SCAN single point, 3 runs: from 12 s (8 atoms, 1,485 k-points) to 32 s (24 atoms, 135 k-points, cell with vacuum) on 16 vCPUs (AMD EPYC), summing to 73 s.", "r²SCAN single point (4 atoms, 3,000 k-points): 24 s on 4 vCPUs (AMD EPYC).", "Together these used 3.7 vCPU-hours and 10 s of an H100.", "These runs were for 4 cuts of its faces together."]}}